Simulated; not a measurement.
{"formula": "PrAg2Si2", "space_group": "I4/mmm", "property": "electric field gradients and quadrupole couplings", "method": {"name": "r²SCAN", "program": "our DFT code", "known_error": "In our tests on 74 crystals, 83 quadrupole couplings of various elements lay typically 10% from the measured ones, and within 25% four times in five, though small ones can be far off."}, "notes": ["The gradients are for atoms at rest. Vzz is the tensor's principal value of largest size.", "In our tests on five metals of lanthanides with 4f in the core, each relaxed in both codes, our DFT code's and VASP's gradients at atoms other than the lanthanide and Pt differed by up to a quarter, and small ones and their asymmetries by more.", "The remaining notes are on the crystal's structure and ground state.", "Pr is calculated as trivalent, with its 4f electrons held in the core, so their moment and levels are left out. Its PAW file is pslibrary's, regenerated with an added f projector that was set by agreement with VASP."], "caution": "Some of these results are doubtful; see the notes after them.", "structure": {"cell": {"a": 4.258, "c": 10.658}, "sites": [["Pr", "2a", 0, 0, 0], ["Ag", "4d", 0, 0.5, 0.25], ["Si", "4e", 0, 0, 0.3905]], "relaxed_in": "r²SCAN", "starting_structure": "a measured one from the Crystallography Open Database"}, "values": {"sites": {"Pr": {"Vzz_1e21_V_per_m2": null}, "Ag": {"Vzz_1e21_V_per_m2": -3.71, "asymmetry": 0.0, "Vzz_axis": "along c"}, "Si": {"Vzz_1e21_V_per_m2": 0.92, "asymmetry": 0.0}}}, "ground_state": {"method": "r²SCAN", "program": "our DFT code", "energy_above_hull_meV_per_atom": 0, "magnetic_order_without_4f_moments": "none"}, "notes_on_the_results": {"notes": ["In 10²¹ V/m², Vzz comes out as +3.42 (asymmetry 0.00) at Pr. That isn't given as a value, since the 4f electrons are frozen as a round shell, which leaves out their own gradient.", "By Löwdin's projections, Ag's d orbitals hold 9.73 electrons, and dxy + dx²−y² − (dxz + dyz)/2 − dz² is +0.03, with z along the axis of Vzz. These counts move charge from anions to cations, so they compare only between sites with like neighbours, and to about 0.03 electron. A positive imbalance makes Vzz more positive, but uneven p orbitals, which aren't counted, often outweigh it.", "At Si, a coarser mesh of k-points may change the gradient by up to a quarter, or by 0.04 × 10²¹ V/m² where it is small."]}, "run_times": {"this_property": ["Our DFT code, r²SCAN single point with electric field gradients, 2 runs (5 atoms): 9 s (1,944 k-points) and 18 s (4,000 k-points) on 4 vCPUs (AMD EPYC).", "Our DFT code, r²SCAN single point (5 atoms, 864 k-points): 7 s on 4 vCPUs (AMD EPYC).", "Together these used 2.3 vCPU-minutes."]}}